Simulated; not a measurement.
{"material": "Zr on ZnO(10-10)", "family": "contacts to zinc oxide and gallium oxide", "design": {"semiconductor": "ZnO", "face": "(10-10)", "contact": "Zr"}, "name": "Zr on ZnO(10-10)", "semiconductor": "ZnO", "semiconductor_face": "(10-10)", "contact": "Zr", "contact_structure": "hcp", "contact_space_group": "P6_3/mmc", "spin": "none, so any magnetic order is left out", "terminating_element": null, "segregated_element": null, "method": "Periodic cells of alternating semiconductor and contact, each with two interfaces and its own orientation of the contact, which takes the strain. The learned potential PET-MAD chose each cell's endings and arrangement. Our DFT code then relaxed all but the semiconductor's middle in r²SCAN (PAW, 480 eV). A barrier joins r²SCAN's Fermi level to the bulk's HSE06 band edges through the electrostatic potential in that middle, with spin–orbit coupling in the valence edge. It and the interface energy are means of the cell's two interfaces. The interface energy is against the bulk semiconductor and the strained contact, whose strain energy is the learned potential's, at the chemical potentials given, which are in the middle of any range that is left free, and against the pure element for any added atoms. That with no reservoir has each cell at the potentials that favour it least, of those that the two crystals allow. A relaxation has settled once its forces are under 0.12 eV/Å and the next step promises under 0.03 eV, or once they are under 0.35 eV/Å and two steps have gained under 0.03 eV.", "check_against_measurements": {"summary": "This method failed its comparison with measurements on such contacts. Against published electron barriers of 28 contacts on ZnO and β-Ga₂O₃, it was 0.57 eV off (root mean square), and 0.28 eV too low on average. The difference between two contacts was 0.75 eV off, which is worse than the 0.25 eV of predicting none, as it makes barriers vary with the metal far more than measured ones do. Compounds and interface energies are unchecked. That comparison came before the search was made to favour stoichiometric faces, and a rerun of most of its cases was still worse than predicting none. The calculated gaps of ZnO and β-Ga₂O₃ are only 2.50 and 4.19 eV, against a measured 3.35 (as quoted in Allen's thesis, University of Canterbury, 2008) and 4.88 (as quoted by Mock et al., Physical Review B 96, 245205, 2017), so hole barriers are probably too low. So these values are this method's, and aren't known to be a real contact's.", "properties": {}}, "notes": ["every interface is clean and at 0 K; the search lets the outer 3 to 4 Å of each crystal mix, which for a reactive metal can take up most or all of the contact, as that may be only 11 Å thick", "the search is short and can miss the lowest arrangement, and the barriers have no image lowering or band bending", "the k-mesh is shifted to leave out the zone's centre, so states at a band's very edge aren't sampled; a negative barrier means that the Fermi level lies in the band, and its size is rough", "VASP supplied the band edges' small steps from the k-mesh to the true extrema, and the spin–orbit shift", "in choosing the cells, any more or less O than a stoichiometric face has was priced at whichever end of the semiconductor's range of chemical potentials favours it least"], "caution": "Some of these results are doubtful; see the notes after them.", "electron_barrier_eV": -0.09, "hole_barrier_eV": 2.59, "hse06_band_gap_eV": 2.5, "interface_energy_J_per_m2": -6.66, "interface_energy_with_no_reservoir_J_per_m2": -4.34, "values_are": "means over the cells", "cells_without_a_result": 0, "barrier_standard_error_eV": 0.27, "barrier_standard_error_is": "from the 0.27 eV by which such a contact's cells usually scatter", "chemical_potentials_against_the_elements_eV": {"Zn": -1.64, "O": -1.64, "Zr": 0.0}, "cells": [{"contact_face": "(10-10)", "contact_strains_percent": [1.4, -0.2], "area_angstrom2": 33.8, "formula": "O36Zn30Zr20", "electron_barrier_eV": -0.09, "hole_barrier_eV": 2.59, "interface_energy_J_per_m2": -6.66, "rough_electron_barriers_at_the_semiconductors_upper_and_lower_faces_from_the_field_in_its_middle_eV": [0.0, -0.19], "k_mesh": [6, 6, 1], "largest_force_eV_per_angstrom": 0.082, "relaxation_settled": true, "thickest_mixed_layer_angstrom": 3.1, "contact_atoms": 20, "contact_atoms_over_3.6_angstrom_from_the_semiconductors": 4, "structure_from_the_learned_potential": {"lattice_angstrom": [[3.239, 5.226, 0.0], [-3.239, 5.226, 0.0], [1.711, -0.796, 35.407]], "species": ["Zr", "Zr", "O", "O", "Zr", "Zr", "O", "O", "Zr", "Zn", "Zr", "O", "O", "Zn", "Zn", "O", "Zn", "Zn", "O", "O", "O", "Zn", "Zn", "Zn", "O", "Zn", "O", "Zn", "O", "Zn", "O", "Zn", "O", "Zn", "O", "Zn", "O", "Zn", "O", "Zn", "O", "Zn", "O", "Zn", "O", "Zn", "O", "Zn", "O", "Zn", "O", "Zn", "O", "Zn", "O", "Zn", "Zn", "O", "O", "Zn", "Zn", "O", "O", "Zn", "Zn", "O", "O", "Zn", "Zr", "Zr", "O", "O", "Zr", "Zr", "O", "O", "Zr", "Zr", "Zr", "Zr", "Zr", "Zr", "Zr", "Zr", "Zr", "Zr"], "cartesian_positions_angstrom": [[-0.013, 5.968, -14.163], [0.013, 0.74, -14.159], [-1.616, 7.427, -13.445], [1.621, 7.22, -13.036], [0.02, 3.399, -12.477], [-0.021, 8.618, -12.474], [-0.217, 5.449, -12.011], [-3.018, 5.444, -12.012], [1.622, 5.918, -10.95], [1.617, 3.233, -10.436], [-1.619, 5.79, -10.384], [-0.15, 0.545, -9.346], [0.154, 5.778, -9.343], [0.384, 8.0, -9.327], [-0.391, 2.79, -9.328], [0.023, 8.446, -7.461], [-0.037, 10.416, -7.414], [0.035, 5.192, -7.412], [-0.024, 3.224, -7.46], [-1.621, 5.835, -6.587], [1.62, 5.848, -6.51], [-1.621, 7.813, -6.57], [1.619, 7.821, -6.473], [1.619, 5.201, -4.621], [1.619, 3.224, -4.711], [-1.62, 5.249, -4.66], [-1.619, 3.271, -4.659], [0.0, 2.62, -3.74], [0.0, 0.64, -3.74], [0.0, 7.846, -3.74], [0.0, 5.866, -3.74], [0.0, 0.008, -1.87], [0.0, 8.479, -1.87], [0.0, 5.233, -1.87], [0.0, 3.253, -1.87], [1.619, 2.62, -0.935], [-1.619, 5.866, -0.935], [-1.619, 2.62, -0.935], [1.619, 5.866, -0.935], [-1.619, 5.233, 0.935], [-1.619, 3.253, 0.935], [1.619, 5.233, 0.935], [1.619, 3.253, 0.935], [0.0, 7.846, 1.87], [0.0, 5.866, 1.87], [0.0, 2.62, 1.87], [0.0, 0.64, 1.87], [0.0, 5.233, 3.74], [0.0, 3.253, 3.74], [0.0, 0.008, 3.74], [0.0, 8.479, 3.74], [-1.619, 2.594, 4.625], [1.619, 5.844, 4.711], [1.62, 2.625, 4.641], [-1.621, 5.871, 4.671], [-1.63, 5.205, 6.496], [1.614, 5.218, 6.58], [1.624, 3.24, 6.546], [-1.606, 3.23, 6.525], [0.014, 7.818, 7.377], [0.004, 2.571, 7.381], [-0.031, 5.848, 7.465], [0.016, 0.603, 7.493], [-0.412, 5.53, 9.35], [-2.913, 5.473, 9.395], [0.072, 8.394, 9.32], [0.043, 3.093, 9.334], [1.537, 5.697, 10.613], [-1.55, 3.079, 10.67], [1.682, 3.032, 10.588], [0.038, 8.55, 12.091], [0.092, 3.068, 12.126], [0.077, 0.228, 12.526], [0.059, 5.197, 12.712], [-1.484, 6.54, 13.55], [1.668, 6.53, 13.628], [0.094, 7.998, 14.224], [0.096, 2.689, 14.399], [-1.532, 5.235, 15.414], [1.713, 5.229, 15.422], [-1.541, 2.674, 17.275], [-1.513, 7.892, 17.264], [-3.149, 5.248, 18.342], [0.089, 5.207, 18.321], [0.092, 7.885, 20.145], [0.092, 2.64, 20.142]]}, "structure_relaxed_in_r2scan": {"lattice_angstrom": [[3.239, 5.226, 0.0], [-3.239, 5.226, 0.0], [1.625, -0.795, 35.455]], "species": ["Zr", "Zr", "O", "O", "Zr", "Zr", "O", "O", "Zr", "Zn", "Zr", "O", "O", "Zn", "Zn", "O", "Zn", "Zn", "O", "O", "O", "Zn", "Zn", "Zn", "O", "Zn", "O", "Zn", "O", "Zn", "O", "Zn", "O", "Zn", "O", "Zn", "O", "Zn", "O", "Zn", "O", "Zn", "O", "Zn", "O", "Zn", "O", "Zn", "O", "Zn", "O", "Zn", "O", "Zn", "O", "Zn", "Zn", "O", "O", "Zn", "Zn", "O", "O", "Zn", "Zn", "O", "O", "Zn", "Zr", "Zr", "O", "O", "Zr", "Zr", "O", "O", "Zr", "Zr", "Zr", "Zr", "Zr", "Zr", "Zr", "Zr", "Zr", "Zr"], "cartesian_positions_angstrom": [[-0.011, 6.014, -14.155], [0.011, 0.786, -14.148], [-1.619, 7.381, -13.467], [1.624, 7.206, -12.855], [0.032, 3.434, -12.511], [-0.03, 8.652, -12.506], [-0.219, 5.462, -11.959], [-3.014, 5.452, -11.956], [1.624, 5.906, -10.909], [1.616, 3.272, -10.47], [-1.617, 5.922, -10.369], [-0.15, 0.647, -9.313], [0.155, 5.875, -9.313], [0.386, 8.12, -9.363], [-0.393, 2.9, -9.365], [0.039, 8.49, -7.44], [-0.04, 10.456, -7.436], [0.041, 5.231, -7.436], [-0.04, 3.265, -7.441], [-1.619, 5.87, -6.583], [1.62, 5.874, -6.492], [-1.62, 7.849, -6.606], [1.619, 7.848, -6.471], [1.619, 5.198, -4.636], [1.619, 3.225, -4.7], [-1.619, 5.262, -4.687], [-1.619, 3.283, -4.633], [0.0, 2.62, -3.74], [0.0, 0.64, -3.74], [0.0, 7.846, -3.74], [0.0, 5.866, -3.74], [0.0, 0.008, -1.87], [0.0, 8.479, -1.87], [0.0, 5.233, -1.87], [0.0, 3.253, -1.87], [1.619, 2.62, -0.935], [-1.619, 5.866, -0.935], [-1.619, 2.62, -0.935], [1.619, 5.866, -0.935], [-1.619, 5.233, 0.935], [-1.619, 3.253, 0.935], [1.619, 5.233, 0.935], [1.619, 3.253, 0.935], [0.0, 7.846, 1.87], [0.0, 5.866, 1.87], [0.0, 2.62, 1.87], [0.0, 0.64, 1.87], [0.0, 5.233, 3.74], [0.0, 3.253, 3.74], [0.0, 0.008, 3.74], [0.0, 8.479, 3.74], [-1.619, 2.607, 4.667], [1.62, 5.859, 4.672], [1.619, 2.632, 4.674], [-1.62, 5.88, 4.642], [-1.62, 5.237, 6.496], [1.617, 5.244, 6.565], [1.618, 3.265, 6.552], [-1.618, 3.258, 6.544], [0.002, 7.86, 7.45], [-0.002, 2.632, 7.456], [-0.016, 5.884, 7.421], [0.012, 0.654, 7.423], [-0.376, 5.552, 9.341], [-2.879, 5.526, 9.34], [-0.042, 8.229, 9.398], [0.046, 2.997, 9.403], [1.611, 5.725, 10.645], [-1.613, 3.272, 10.671], [1.623, 3.012, 10.745], [-0.004, 8.41, 12.146], [0.006, 3.171, 12.144], [0.001, 0.054, 12.716], [-0.006, 5.27, 12.726], [-1.616, 6.592, 13.553], [1.615, 6.585, 13.682], [-0.003, 7.921, 14.393], [0.005, 2.69, 14.397], [-1.627, 5.277, 15.526], [1.622, 5.276, 15.511], [-1.601, 2.734, 17.331], [-1.63, 7.958, 17.314], [-3.232, 5.228, 18.412], [-0.004, 5.241, 18.342], [0.006, 7.87, 20.17], [0.009, 2.689, 20.113]]}}], "notes_on_the_results": {"notes": ["in cell 1 one or more of the contact's atoms have at least four O neighbours, as in their oxide, which the mixed layer's thickness can miss; the barrier is that of this reacted interface", "in cell 1 the two interfaces together hold much more O than the semiconductor's formula gives, as the search could add and remove atoms; a real contact with less O to draw on could have another barrier", "at electron barriers under 0.37 eV the Fermi level is inside r²SCAN's own conduction band, whose electrons may hold the barrier up", "in its cell the two crystals have mixed, so the interface isn't abrupt: the barrier there is that of the mixed layer found, and not of the contact's own crystal and face, and the interface energy includes the heat of that reaction, as far as this thin cell and short search let it go", "the search could add or remove atoms at the chemical potentials given, as if from a reservoir, and the interface energy includes what that gained; had the two crystals been their only source, with pure elements left over, the same cells would give −4.34 J/m², or less if those elements reacted in turn"]}, "run_times": ["structure search with the learned potential PET-MAD, 2 runs (86 to 100 atoms): 397 to 501 s each on 16 vCPUs (AMD EPYC).", "r²SCAN relaxation in our DFT code (86 atoms): 126 s on 16 vCPUs (Intel Xeon).", "r²SCAN single point in our DFT code (86 atoms): 417 s on 16 vCPUs (Intel Xeon)."]}